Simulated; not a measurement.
{"formula": "PbMnO(BO3)", "space_group": "Pnma", "property": "dielectric response", "method": {"name": "r²SCAN+U (U = 1.7 eV on Mn) finite displacements for the vibrations and the Born charges, by forces and Berry phases, and HSE06 perturbation theory for the electronic permittivity, at 0 K, in its magnetic order", "program": "dft", "known_error": "In our tests of this method on magnetic insulators in which HSE06 gave a value, most of them with a U, the electronic permittivity was typically 5% from the measured one (12 crystals, whose mean errors reached 10%), and the static one typically 7% (15, many measured at room temperature, whose mean errors reached 21%)."}, "notes": ["Perturbation theory here doesn't take r²SCAN with spin, so the electronic permittivity is HSE06's, on the same structure.", "The indices and the reflectance, at normal incidence, hold well below the gap and above the vibrations, and the polarisability is by Clausius and Mossotti's relation. A single permittivity is a mean over directions, and the single index and the reflectance follow from the mean electronic permittivity. The principal indices are listed lowest first, and the birefringence is their spread.", "Tensors have x along a and y in the plane of a and b, and a Born tensor is that of the atom at its site's listed position, with a row for each direction of the field. An element's sites are numbered in the structure's order.", "The listed frequencies are harmonic, at Γ and transverse, with each degenerate set given once. Stability away from Γ wasn't calculated.", "The values leave out spin–orbit coupling.", "The remaining notes are on the crystal's structure and ground state.", "In our tests on oxides, the gap in r²SCAN with a U missed measured ones by 0.5 eV on average, and was about as often too wide as too narrow.", "r²SCAN+U can choose the wrong magnetic order, or give one to a crystal that really has none."], "caution": "Some of these results are doubtful; see the notes after them.", "structure": {"cell": {"a": 6.81, "b": 5.972, "c": 8.599}, "sites": [["Pb", "4c", 0.0449, 0.25, 0.3523], ["Mn", "4a", 0, 0, 0], ["B", "4c", 0.2937, 0.25, 0.7628], ["O", "4c", 0.2136, 0.25, 0.9072], ["O", "4c", 0.3936, 0.25, 0.3957], ["O", "8d", 0.1631, 0.5484, 0.1889]], "relaxed_in": "r²SCAN+U (U = 1.7 eV on Mn)", "starting_structure": "a measured one from the Crystallography Open Database"}, "values": {"static_permittivity": 15.0, "electronic_permittivity": 4.42, "ionic_permittivity": 10.6, "refractive_index": 2.1, "principal_refractive_indices": [1.988, 2.152, 2.166], "birefringence": 0.179, "reflectance_below_the_gap": 0.126, "electronic_polarisability_Å3_per_formula_unit": 11.1, "static_permittivity_tensor": [[20.3, 0, 0], [0, 13.8, 0], [0, 0, 10.9]], "electronic_permittivity_tensor": [[3.95, 0, 0], [0, 4.69, 0], [0, 0, 4.63]], "born_charges_e": [{"site": "Pb", "mean": 3.1, "tensor": [[3.54, 0, 0.28], [0, 2.58, 0], [0.14, 0, 3.18]]}, {"site": "Mn", "mean": 3.28, "tensor": [[2.57, -0.06, -0.07], [-0.33, 3.78, 0.72], [-0.04, 0.24, 3.49]]}, {"site": "B", "mean": 2.29, "tensor": [[0.92, 0, -1.2], [0, 3.59, 0], [-0.87, 0, 2.38]]}, {"site": "O1", "mean": -2.13, "tensor": [[-1.93, 0, 0.79], [0, -1.84, 0], [0.63, 0, -2.62]]}, {"site": "O2", "mean": -2.35, "tensor": [[-2.2, 0, -0.2], [0, -2.62, 0], [-0.54, 0, -2.23]]}, {"site": "O3", "mean": -2.1, "tensor": [[-1.45, -0.31, -0.47], [-0.46, -2.74, -0.14], [-0.4, -0.27, -2.1]]}], "infrared_active_frequencies_cm-1": [72, 80, 85, 91, 126, 157, 161, 176, 208, 226, 236, 244, 277, 292, 323, 333, 347, 356, 388, 391, 421, 460, 569, 575, 588, 615, 643, 653, 697, 728, 937, 937, 1162, 1286, 1287], "permittivity_that_each_adds": [1.23, 1.02, 0.04, 3.22, 0.37, 0.58, 0.35, 0.43, 0.11, 0.07, 0.26, 0.06, 0.01, 0.15, 0.53, 0.16, 0.09, 0.0, 0.24, 0.0, 0.29, 0.22, 0.17, 0.37, 0.06, 0.03, 0.01, 0.01, 0.04, 0.01, 0.01, 0.0, 0.27, 0.13, 0.04], "other_optical_frequencies_cm-1": [47, 50, 62, 65, 90, 101, 108, 133, 142, 151, 181, 182, 184, 216, 219, 221, 242, 246, 269, 279, 298, 300, 344, 351, 356, 360, 421, 510, 515, 545, 570, 571, 615, 620, 622, 657, 657, 697, 732, 923, 934, 1153, 1166, 1169, 1257, 1326], "highest_polar_longitudinal_frequency_cm-1": 1342}, "ground_state": {"method": "r²SCAN+U", "program": "dft", "energy_above_hull_meV_per_atom": 0, "magnetic_order": "ferromagnetic"}, "notes_on_the_results": {"notes": ["Of the 10.6 that the ions add to the mean permittivity, 3.22 comes from the vibration at 91 cm⁻¹ (kinetic energy 44% Pb, 31% O and 20% Mn), 1.23 from that at 72 cm⁻¹ (80% Pb and 13% O) and 1.02 from that at 80 cm⁻¹ (36% Mn, 31% Pb and 30% O). The polar vibrations' mean frequency, weighted by what each adds and taken over inverse squares, is 109 cm⁻¹.", "The lowest optical vibration's kinetic energy is 95% Pb, and the highest one's 71% B and 29% O.", "Where the gap without exact exchange is narrow or closed, as it is here, HSE06's electronic permittivity can be far off.", "The structure's symmetry forbids piezoelectricity.", "For comparison, the crystal was relaxed again and calculated wholly in PBEsol, with a U of 3.9 eV on Mn. Its volume there is 1.9% smaller. Its gap on the k-mesh is then 0.83 eV. That gives a mean electronic permittivity of 5.60 and a static one of 20.2, with the lowest vibration at 43 cm⁻¹. That relaxation, and any run in PBEsol with phonons or Berry phases, count in this record's times, but not in its values.", "The remaining notes are on the crystal's structure and ground state.", "The gap depends on the magnetic order: on the k-points of the final runs in r²SCAN+U, an order with opposed spins at +3.9 meV per Mn has a gap about 0.4 eV wider than the given order's."]}, "run_times": {"this_property": ["r²SCAN+U finite-difference Γ-point phonons with their ground state (28 atoms, 72 k-points, spin-polarised): 5.8 min on 16 vCPUs (AMD EPYC).", "r²SCAN+U single point with Berry-phase polarisation, 26 runs (28 atoms, 210 k-points, spin-polarised): 16 s to 3.6 min each on 16 vCPUs, summing to 58 min.", "HSE06 single point (28 atoms, 24 k-points, spin-polarised): 6.1 min on 16 vCPUs (Intel Xeon).", "HSE06 DFPT permittivity and Born charges with their ground state (28 atoms, 24 k-points, further k-points of its own for the field's response, spin-polarised): 13 min on 32 vCPUs (Intel Xeon).", "PBEsol+U single point, 2 runs (28 atoms, 36 k-points, spin-polarised): 13 to 21 s each on 4 vCPUs (AMD EPYC).", "PBEsol+U single point, 2 runs (28 atoms, spin-polarised): 14 s (120 k-points) and 22 s (192 k-points) on 16 vCPUs (AMD EPYC).", "PBEsol+U search for the lowest filling of the orbitals (28 atoms, 8 k-points, spin-polarised, light settings): 15 s on 4 vCPUs (AMD EPYC).", "PBEsol+U relaxation (28 atoms, 72 k-points, spin-polarised, 8 steps): 24 s on 16 vCPUs (AMD EPYC).", "PBEsol+U single point with band energies, 2 runs (28 atoms, 120 k-points, spin-polarised): 22 s (bands at 21 k-points) and 27 s (bands at 104 k-points) on 16 vCPUs (AMD EPYC).", "PBEsol+U DFPT Γ-point phonons, permittivity and Born charges with their ground state (28 atoms, 72 k-points, further k-points of its own for the field's response, spin-polarised): 11 min on 16 vCPUs (Intel Xeon).", "PBEsol+U DFPT Γ-point phonons with their ground state (28 atoms, 280 k-points, spin-polarised): 22 min on 16 vCPUs (Intel Xeon).", "Together these used 35 vCPU-hours."]}}